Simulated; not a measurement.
{"material": "amorphous Hf₇₄Ti₂₆ oxide", "nominal_atomic_percent": {"Hf": 24.67, "O": 66.67, "Ti": 8.67}, "how_its_cells_were_made": "The learned potential PET-MAD-S 1.6 cooled 6 melts of about 102 atoms (starting temperature 4100 to 4500 K) at 90 to 99 K/ps, with its pressure corrected to DFT's, to 45% of their starting temperature, and then to 300 K in a few ps. VASP, in r²SCAN+rVV10 without spin, then relaxed each glass's atoms and volume at 0 K. Springs kept the hot anions from pairing. So fast a quench leaves more disorder than a real glass has, and the composition may really crystallise or unmix.", "cell": "Number 6 of 6. One cell's values scatter about the glass's.", "atoms_in_the_cell": {"Hf": 25, "O": 68, "Ti": 9}, "structure": {"method": "A learned potential's quench, last relaxed in r²SCAN+rVV10 by our DFT code.", "cubic_cell_side_angstrom": 10.764, "positions_angstrom": {"Hf": [[3.27, 4.77, 1.12], [1.04, 6.98, 1.91], [9.26, 2.61, 7.37], [0.86, 2.33, 10.38], [6.89, 8.0, 8.77], [0.55, 3.44, 2.62], [7.73, 0.56, 4.98], [2.65, 4.57, 4.96], [4.55, 5.11, 8.21], [4.73, 7.81, 6.08], [10.74, 8.62, 4.58], [7.64, 8.1, 4.87], [4.56, 10.24, 9.0], [0.95, 10.02, 10.02], [5.27, 5.75, 3.44], [10.14, 8.0, 7.86], [2.69, 7.2, 9.64], [2.01, 9.84, 6.8], [8.92, 8.47, 1.08], [1.62, 10.53, 2.66], [2.66, 2.36, 7.75], [7.57, 5.45, 7.27], [9.42, 0.85, 1.73], [5.5, 2.41, 6.64], [8.33, 5.71, 2.48]], "O": [[5.74, 1.44, 4.8], [1.78, 5.95, 0.35], [3.14, 0.86, 3.37], [3.96, 3.97, 3.25], [4.5, 8.13, 10.31], [7.73, 3.79, 8.62], [10.6, 6.79, 3.71], [8.01, 5.88, 4.58], [5.53, 1.68, 2.17], [3.92, 6.08, 5.06], [1.87, 1.08, 9.12], [3.8, 2.88, 5.54], [1.94, 3.2, 1.12], [1.63, 8.54, 3.1], [3.66, 6.87, 7.71], [8.64, 6.74, 8.45], [6.57, 10.22, 9.64], [9.75, 4.41, 3.45], [4.55, 0.48, 10.76], [1.56, 0.49, 0.83], [5.35, 8.86, 7.8], [10.09, 3.28, 9.28], [1.63, 8.4, 0.29], [4.05, 6.53, 1.97], [0.85, 5.36, 5.79], [9.89, 6.63, 1.26], [7.47, 2.06, 6.45], [7.4, 1.96, 0.4], [9.06, 9.67, 4.75], [5.75, 7.52, 4.26], [10.29, 9.75, 2.1], [2.02, 1.02, 6.34], [9.44, 7.38, 5.93], [8.26, 7.84, 2.88], [0.56, 2.87, 6.99], [5.09, 3.94, 0.74], [9.68, 1.35, 5.73], [2.68, 9.29, 8.76], [1.34, 3.05, 4.43], [9.35, 4.58, 6.65], [3.79, 5.5, 9.98], [0.9, 8.25, 6.3], [0.84, 6.5, 8.46], [8.08, 1.11, 3.12], [1.76, 3.7, 9.13], [8.48, 1.3, 8.69], [9.91, 8.84, 10.04], [8.39, 9.27, 8.04], [6.48, 6.37, 1.92], [1.73, 5.19, 2.83], [6.79, 7.24, 6.61], [3.48, 9.21, 5.71], [4.49, 3.09, 8.36], [8.1, 10.34, 0.75], [6.71, 4.21, 3.12], [0.26, 9.89, 8.06], [10.07, 2.75, 1.09], [5.7, 9.45, 1.72], [0.96, 10.41, 4.75], [7.22, 7.87, 0.05], [2.69, 4.49, 7.07], [6.22, 6.04, 8.77], [10.16, 0.64, 10.39], [6.61, 9.74, 5.38], [5.88, 4.45, 6.61], [0.24, 1.37, 3.1], [7.99, 4.43, 0.78], [4.32, 0.82, 7.57]], "Ti": [[0.63, 1.5, 5.2], [8.54, 10.5, 9.47], [9.88, 5.6, 5.0], [0.91, 4.76, 7.68], [5.53, 7.79, 1.04], [4.41, 2.05, 3.7], [6.08, 0.29, 0.85], [8.44, 3.25, 10.2], [6.45, 3.26, 1.56]]}}, "density": {"method": "The volume that VASP's r²SCAN+rVV10 gave after the learned potential's quench.", "known_error": "It was 4% from the measured density (root mean square) in 45 oxide glasses and dense films.", "g_per_cm3": 7.96}, "thermal_conductivity": {"method": "Calculated by the harmonic theory of Allen and Feldman, in r²SCAN+rVV10 without spin, by our plane-wave PAW DFT code. That relaxed the cell's atoms again at its volume, to 0.003 eV/Å, and found its force constants by perturbation theory, at 500 eV and Γ. They were interpolated to 4×4×4 wavevectors, with the long-ranged forces of the Born charges. A mode's diffusivity sums its couplings to the others by the heat flux, and we gave that sum's delta function a Gaussian's standard deviation of 1.2 meV, which is four spacings of the lower half of the modes. The modes have Bose–Einstein statistics, and the structure is frozen at every temperature. Anharmonicity, the long free paths of sound waves, any electrons' heat and a film's interfaces are left out.", "known_error": "It usually reads low, and it failed its check on films. For about 55 bulk oxide glasses at room temperature, it gave a median 0.8 of the measured value, and 0.65 to 1.1 for eight in ten. About a quarter of those were measured as diffusivities, which we multiplied by our own heat capacities. For 19 oxide and nitride films the median was 0.8 too, but that range was 0.5 to 1.6, and it predicted the changes between one laboratory's films no better than assuming none. In–Zn and In–Ga–Zn oxides read 0.45 to 0.75, and no oxide of Hf or Zr could be checked. Other temperatures are nearly unchecked, and the cold values can be much lower still, as Si₃N₄'s was at 100 K.", "at_300_k_w_per_m_k": 0.814, "along_x_y_and_z_at_300_k_w_per_m_k": [0.831, 0.82, 0.79], "by_temperature_w_per_m_k": {"100 K": 0.371, "150 K": 0.527, "200 K": 0.652, "250 K": 0.745, "300 K": 0.814, "400 K": 0.9, "500 K": 0.949, "600 K": 0.979}}, "dielectric_response": {"method": "Perturbation theory in r²SCAN+rVV10 by our DFT code, on a shifted 2×2×2 mesh, with the ions' part from the harmonic modes at Γ. One soft mode can dominate that part in a cell.", "known_error": "These weren't themselves checked against measurements. In 356 oxide cells both constants were a median 2% above those of a method in VASP, whose static constant erred by about 25% against measured oxides. That one was 1.6 to 1.8 times too high for five of nine films with much La or Zr, and only 0.4 to 0.6 of the four highest measured constants, those of Nb₂O₅, SrTa₂O₆, LaLuO₃ and a bismuth borate.", "electronic_dielectric_constant": 4.58, "static_dielectric_constant": 20.4, "mean_born_charges_e": {"Hf": 5.05, "O": -2.49, "Ti": 4.78}}, "run_times": ["r²SCAN+rVV10 relaxation, perturbation theory with a field and Allen–Feldman sums in our DFT code (102 atoms): 840 s on 16 vCPUs (AMD EPYC)."]}